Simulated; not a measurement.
{"step": "cyclo[CCCHCHCHCH]* → CCHCHCHCHC*", "face": "Ru(10-15)", "about": "Part of a network of reactions for the thermal atomic layer deposition of Ru on itself. The slab was cut from the crystal at rev-vdW-DF2's lattice (a = 2.711, c = 4.276 Å), and is 7.2 Å thick, with its lowest 50% of atoms held. It has narrow (0001) terraces, between steps of both close-packed sorts. In rev-vdW-DF2's tests of this slab with Cl, CO and an adatom, a finer k-mesh than the energies' moved an energy of adsorption by up to 0.01 eV (0.6%), a wider cell (where the site was the same) by 0.01 eV (0.6%), and more held layers by 0.13 eV (7.0%), where the percentages are of those energies' mean size.", "method": "Plane-wave PAW DFT in our DFT code. rev-vdW-DF2 made the structures and vibrations, from starts that learned potentials proposed, and r²SCAN+rVV10, optB88-vdW and RPBE are single points on those structures. optB88-vdW is close kin to rev-vdW-DF2, so their agreement shows little, and RPBE has no dispersion, so it binds large fragments too weakly. A star marks what is adsorbed. Each fragment is alone in its cell on a clean face, where a film that grows is crowded and rough. Energies are electronic, with no zero-point energy unless they say so. The slab is Ru80, with its lowest 40 atoms held, in a cell of 1.35 nm² by 22.5 Å, with a dipole correction. Its k-mesh is 2×2 shifted for structures and 3×3 for energies, which are extrapolated from a Gaussian smearing of 0.2 eV. Each energy had a search for lower electronic states. rev-vdW-DF2's also tested for a magnet, and the other methods have spin only where it found one. Wavenumbers are with the slab held still, so by the reduced mass the stretch of a bond to one of its atoms is too low, by up to about half where that atom is much the lighter. Reactants and products are each at their lowest found, and apart, from runs that aren't among those timed here. Atoms count as bonded within 1.22 times the sum of their covalent radii plus 0.1 Å, and hollows of different stacking aren't told apart.", "search": "The learned potential PET-MAD began 18 scans and 40 guesses with the bonds half made, and refined the lowest, which it also tried at 24 other places. Another learned potential climbed from 32 copies of the lowest tops. DFT tried 2 of the lowest paths, and a lower one may exist. Moves between sites and conformers are taken to be faster than the step. One calculator jumped between all these structures, which is the likely cause of any warning on its trajectory's energy.", "known_errors": ["Against 15 barriers of small molecules on Ru, Rh, Ir and NiAl, derived from measurements (three are those of functionals that match molecular beams, one of them RPBE), the mean absolute error was 0.41 eV (46% of the mean size) in rev-vdW-DF2, 0.50 (55%) in r²SCAN+rVV10, 0.35 (39%) in optB88-vdW and 0.16 (18%) in RPBE. On average rev-vdW-DF2 put the 7 from the gas 0.56 eV (77%) too low, the 5 splittings on the surface 0.29 eV (31%) too low and the 3 recombinations 0.28 eV (22%) too high. In rev-vdW-DF2, 29 differences between them of over 0.2 eV (0.87 on average) were 58% off, and 86% had the right sign. So rev-vdW-DF2 missed our pass mark (0.2 eV and 25%, with differences under 50% off and 85% right in sign). RPBE met it. Trends between faces are barely tested. No measured case had a halogen, a precursor or a large ligand, or was on Mo or a silicide.", "A random 162 steps were searched again on PET-MAD alone, about three times as hard and from another seed. In rev-vdW-DF2 its top was over 0.1 eV lower (about 14% of a typical barrier) in 24, and that much higher in 11. Only 10 of the lower ones were converged saddles that lead to the products, and those were at most 0.5 eV lower.", "As a test of the program alone, VASP made r²SCAN+rVV10 single points on the same structures for 1099 steps of smaller fragments without spin. Its barriers differed from our DFT code's by a mean 0.004 eV (0.6% of their mean size), and by at most 0.03."], "outcome": "The top is a saddle that was converged on DFT's forces, with a negative curvature along its mode. DFT relaxations from its two sides gave the structures before and after it. Those could stop at 0.05 eV/Å, so either may be a shelf and no true minimum.", "top_above_the_reactants_eV": {"rev-vdW-DF2": 0.61, "r²SCAN+rVV10": 0.55, "optB88-vdW": 0.65, "RPBE": 0.67, "range": "0.12 eV, 19% of their mean size (0.10 eV without RPBE)"}, "reaction_energy_eV": {"rev-vdW-DF2": -0.65, "r²SCAN+rVV10": -0.74, "optB88-vdW": -0.6, "RPBE": -0.6, "range": "0.14 eV, 22% of their mean size (0.14 eV without RPBE)", "signs": "agree"}, "rates": {"about": "By transition-state theory, at kT/h over the highest in free energy of the top and the two sides, with no tunnelling, diffusion or count of equivalent paths. Where two fragments meet, a constant is per site, and is to be multiplied by both coverages. The adsorbate's atoms vibrate harmonically on a rigid slab, with imaginary modes and those under 50 cm⁻¹ raised to that, which understates the entropy of what is loosely bound.", "°C": [200, 300, 400], "forward": {"rev-vdW-DF2_zero_point_change_to_the_top_eV": -0.09, "rev-vdW-DF2_prefactor_over_the_top_at_300_°C_per_s": "1.7e+13", "log10_rate_constant_per_s": {"rev-vdW-DF2": [7.7, 8.7, 9.5], "r²SCAN+rVV10": [8.3, 9.2, 9.9], "optB88-vdW": [7.2, 8.3, 9.1], "RPBE": [7.0, 8.2, 9.0], "range": [1.3, 1.0, 0.9], "range_without_RPBE": [1.1, 0.9, 0.8]}}, "backward": {"rev-vdW-DF2_zero_point_change_to_the_top_eV": -0.02, "rev-vdW-DF2_prefactor_over_the_top_at_300_°C_per_s": "1.0e+13", "log10_rate_constant_per_s": {"rev-vdW-DF2": [-0.2, 2.1, 3.8], "r²SCAN+rVV10": [-0.6, 1.8, 3.5], "optB88-vdW": [-0.2, 2.2, 3.8], "RPBE": [-0.3, 2.0, 3.7], "range": [0.4, 0.4, 0.3], "range_without_RPBE": [0.4, 0.4, 0.3]}}}, "in_rev-vdW-DF2": {"apart": {"cyclo[CCCHCHCHCH]*": "C to 2 Ru (×2); C to 1 Ru (×4)", "CCHCHCHCHC*": "C to 3 Ru (×2); C to 1 Ru (×4)"}, "along_the_path": {"before": {"eV_against_the_top_on_the_structures_mesh": -0.57, "parting_C1–C2_Å": 1.45, "bonded": "C to 2 Ru; C to 3 Ru; C to 1 Ru (×4)"}, "top": {"eV_against_the_top_on_the_structures_mesh": 0.0, "parting_C1–C2_Å": 1.91, "bonded": "C to 2 Ru (×2); C to 3 Ru; C to 1 Ru (×2)"}, "after": {"eV_against_the_top_on_the_structures_mesh": -1.24, "parting_C1–C2_Å": 2.88, "bonded": "C to 3 Ru (×2); C to 1 Ru (×4)"}}, "at_the_top": {"bonds_to_the_slab_Å": {"C1–Ru(s)": [2.02, 2.04], "C2–Ru(s)": [1.99, 2.09, 2.22], "C3–Ru(s)": [2.37], "C5–Ru(s)": [2.38, 2.46], "C7–Ru(s)": [2.16]}, "own_bonds_Å": {"C1–C2": 1.91, "C2–C3": 1.44, "C3–C5": 1.44, "C5–C7": 1.45, "C1–C9": 1.43, "C7–C9": 1.44}, "bader_charge_e": -0.99, "bader_charges_e": {"C1": -0.34, "C2": -0.44, "C3": -0.1, "C5": -0.14, "C7": -0.12, "C9": -0.08}, "work_function_eV": {"clean": 4.87, "with_it": 4.42}, "d_band_centre_of_the_bonded_atoms_when_clean_eV": -1.46, "largest_move_of_a_slab_atom_Å": 0.17, "wavenumbers_cm-1": "452i 118 166 237 245 295 362 423 472 512 517 608 733 761 788 820 886 908 1002 1102 1142 1161 1303 1313 1369 1372 3000 3012 3037 3062", "structure_Å": "C1 0.00 0.00 0.35; C2 -0.18 1.89 0.10; C3 0.57 2.72 1.02; H4 0.05 3.56 1.49; C5 1.73 2.18 1.68; H6 2.23 2.81 2.43; C7 1.91 0.76 1.85; H8 2.59 0.44 2.65; C9 1.02 -0.24 1.32; H10 1.02 -1.21 1.83; Ru(s) 0.49 0.70 -1.48; Ru(s) -1.56 -0.90 -0.61; Ru(s) 0.17 3.39 -1.49; Ru(s) -2.02 1.78 -0.64; Ru(s) 2.47 3.59 -0.09; Ru(s) 2.86 0.88 -0.08"}}, "run_times": ["a search for a fragment's poses with the learned potential PET-MAD (90 atoms): 758 s on 16 vCPUs (Intel Xeon).", "a search for a step's saddles with the learned potential PET-MAD (90 atoms): 1,154 s on 16 vCPUs (Intel Xeon).", "rev-vdW-DF2 search for a saddle and its ends in our DFT code, with the learned potential PET-MAD choosing the steps, 2 runs (90 atoms): 594 to 6,046 s each on 16 vCPUs (AMD EPYC, Intel Xeon).", "rev-vdW-DF2 relaxation of a slab in our DFT code (80 atoms): 45 s on 16 vCPUs (AMD EPYC).", "rev-vdW-DF2 single point on a slab in our DFT code, with a search for lower electronic states, 3 runs (80 to 90 atoms): 29 to 549 s each on 16 vCPUs (AMD EPYC).", "r²SCAN+rVV10 single point on a slab in our DFT code, with a search for lower electronic states, 2 runs (80 to 90 atoms): 156 to 320 s each on 16 vCPUs (AMD EPYC, Intel Xeon).", "optB88-vdW single point on a slab in our DFT code, with a search for lower electronic states, 2 runs (80 to 90 atoms): 54 to 96 s each on 16 vCPUs (AMD EPYC).", "RPBE single point on a slab in our DFT code, with a search for lower electronic states, 2 runs (80 to 90 atoms): 37 to 101 s each on 16 vCPUs (AMD EPYC, Intel Xeon).", "searches for saddles and their ends with a learned potential, and not DFT (90 atoms): 26 s on one shared H100.", "rev-vdW-DF2 force constants of an adsorbate by finite differences in our DFT code, 2 runs (90 atoms): 597 to 899 s each on 16 vCPUs (AMD EPYC, Intel Xeon)."]}